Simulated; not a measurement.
{"formula": "U2H2IBr3", "space_group": "P3m1", "property": "magnetic ground state among collinear orders", "method": {"name": "r²SCAN+rVV10", "program": "dft", "known_error": "On compounds of Ce, Yb and the actinides in our tests, it told rightly whether a magnet has a net moment or is an antiferromagnet in 29 of 41, and gave moments to 30 of 43 that have no magnetic order. Its competing phases and elements may have used any of our builds. Put on one zero, their energies agreed within 0.13 meV per atom in nine of ten, but about one magnetic run in fifty ended in another state."}, "notes": ["The moments are spins alone, and a site's is that within a sphere whose radius is about 0.4 of its atom's shortest bond.", "A label such as U1 counts that element's sites, in the structure's order.", "A partly filled 5f shell has several states in r²SCAN, and a calculation can end in one that is up to 0.1 eV per atom above the lowest, with another gap and another ranking of the magnetic orders.", "The moments on uranium are the spins alone, without the orbital moment, which opposes the spin and is usually as large or larger. The real moments on uranium, and their order, may be quite different, or they may vanish.", "r²SCAN puts the filled 5f levels of uranium too high and the empty ones too low, so the real gap may be much wider than r²SCAN's, as it was by 1.5 to 2 eV in our tests of three dioxides. Spin–orbit coupling, which is left out, splits the 5f bands of uranium, and may change the band gap markedly.", "The nearest spins form triangles, whose three spins can't all be opposed. So a non-collinear order, which this search leaves out, may be lower."], "caution": "Some of these results are doubtful; see the notes after them.", "values": {"magnetic_order": "antiferromagnetic", "kind_of_order_is_decided_in_this_method": true, "net_moment_μB_per_formula_unit": 0.0, "site_moments_μB": {"U1": [2.34, -2.34], "U2": [2.35, -2.35]}, "list_of_orders_from_another_structure_or_filling": [{"order": "the ground state's order (spins opposed in 2/3 of the U1–U1 pairs at 4.01 Å, 2/3 at 6.95 Å, none of the U1–U2 pairs at 6.97 Å and none at 7.41 Å)", "energy_meV_per_magnetic_atom": -274}, {"order": "spins opposed in 2/3 of the U1–U1 pairs at 4.01 Å, 1/3 at 6.95 Å, all of the U1–U2 pairs at 6.97 Å and all at 7.41 Å", "energy_meV_per_magnetic_atom": -272}, {"order": "spins opposed in 2/3 of the U1–U1 pairs at 4.01 Å, 2/3 at 6.95 Å, all of the U1–U2 pairs at 6.97 Å and all at 7.41 Å", "energy_meV_per_magnetic_atom": -270}, {"order": "parallel spins", "energy_meV_per_magnetic_atom": 0}]}, "structure": {"cell": {"a": 4.012, "c": 14.385}, "sites": [["U", "1a", 0, 0, 0], ["U", "1a", 0, 0, 0.4835], ["H", "1b", "1/3", "2/3", 0.4837], ["H", "1c", "2/3", "1/3", 0.9979], ["I", "1b", "1/3", "2/3", 0.8464], ["Br", "1b", "1/3", "2/3", 0.1346], ["Br", "1c", "2/3", "1/3", 0.3484], ["Br", "1c", "2/3", "1/3", 0.6189]], "relaxed_in": "r²SCAN+rVV10", "starting_structure": "a calculated one from the Open Quantum Materials Database"}, "ground_state": {"method": "r²SCAN+rVV10", "program": "dft", "energy_above_hull_meV_per_atom": 0}, "notes_on_the_results": {"notes": ["By their coarse meshes of k-points, the list's energies can be several meV off.", "Spins are opposed in 2/3 of the U1–U1 pairs at 4.01 Å and in 2/3 of the U2–U2 pairs at 4.01 Å. The spins form alternating (100) layers, 3.5 Å apart.", "This is the lowest state found from 16 collinear starts. The list's distances and energies, per U, are from rougher runs with fewer k-points, on the structure to which parallel spins first relaxed. With the two compared states relaxed and with the full k-points, this state lies 8.1 meV per U below parallel spins. The list leaves out further states, from −269 up. In the list, the state at 0 is a metal.", "Parallel spins gain 419 meV per U on leaving the crystal's symmetry, under which the electrons share a degenerate level's orbitals equally. That comes from filling some of those orbitals rather than others, together with the distortion, and mostly from the filling if the atoms hardly move. The comparison of the orders allows for it.", "Spin–orbit coupling, which the search of orders leaves out, splits an f shell's levels by itself, so the real crystal may gain nothing by distorting.", "In its magnetic order, a distortion shifts atoms by up to 0.02 Å, which is averaged out in the structure that is given.", "The list is from before parallel spins gained 419 meV per U, so its differences hold much of that gain, and aren't couplings of the spins.", "Its bands and formation energy have no values with spin–orbit coupling, since the further runs for that didn't find the crystal's gap again, even without the coupling.", "The sizes of their spin moments in μB with the coupling, and in brackets without it, are: U 2.21 (2.33)."]}}